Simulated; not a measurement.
{"series": "Selective deposition: a molecule's loss from a layer of Si(nPr)(OMe)₃ [trimethoxy(propyl)silane] on bare TiN(100), by each co-reactant", "what_changes": "the co-reactant", "about": "These values are gathered from the members' own records, and the series may have further members that aren't given here. A pair of members is compared in the methods that have both. The methods disagree on it if two put it in opposite orders, each by more than any stated margin, and it's otherwise too close to tell if one is within that margin. Signs are counted likewise. A percentage is null where the mean size is within the margin. Agreement between methods doesn't show that they're right.", "quantities": [{"quantity": "the energy of the fastest reaction's top, from the reactants, in eV", "methods_and_checks": ["Each member is the first loss from one small, full layer, of a molecule from its better-held half (or of the nearest pairs, for a disulfide). A molecule's going back as it came is left out of the losses by heat. Which sorts were searched depends on what lies near those molecules, such as a proton of the face's, so a difference between members may be their packings' doing. A lower path, or another reaction altogether, may exist. Plane-wave PAW DFT on slabs in the DFT code. Learned potentials proposed the structures, r²SCAN+rVV10 converged them, and any other method is a single point on those. Energies have no zero-point terms. The fastest of the searched reactions is taken for each member, by transition-state theory at 250 °C and 10 Pa, so its sort can change along the series. No rate can exceed the gas's collisions with a site. A star marks what is bound to the surface, and an amorphous face is one small patch, whose sites may not be typical. A product can fall back until its by-product leaves, or until a further step uses it up, which is assumed to take a second. An H atom that splits off an arriving molecule on a metal is assumed not to return. This method's transition states missed our check against measurements: r²SCAN+rVV10 put 18 of 19, mostly of small molecules on silicon and metals, lower against the gas than experiments do, and was off by 0.38 eV on average (76% of their mean size, or 3.7 decades in a rate at 250 °C), and rev-vdW-DF2 by 0.30 eV (59%). A second check judged r²SCAN+rVV10's mean errors by pass marks that we fixed beforehand. Its measurements are mostly of small molecules, and its desorptions mostly of weakly bound ones, near 200 K. The 55 free-energy barriers to desorption from metals were 22% off, mostly too high, which passes, but is no better than guessing one value for all (rev-vdW-DF2 was 30% off, mostly too low, and misses). Without Au and Ag r²SCAN+rVV10's error is 32%, which would miss. The 31 on bare oxides and graphite were 18% off, which passes (rev-vdW-DF2 was 29% off, and misses). The 20 prefactors of desorption were 1.5 decades off, mostly too high, which only just passes, but is no better than guessing one value for all. The 16 free-energy barriers to a first reaction on metals were 26% off, mostly too low, which misses (rev-vdW-DF2 was 26% off, mostly too low, and misses). The 14 free-energy barriers to a layer's decomposition on metals were 51% off, mostly too high, which misses, and is no better than guessing one value for all (rev-vdW-DF2 was 50% off, and misses). The worst was four times too high, in a perfect layer that left its fragments no free site, and 3 more layers gave no value. The 10 chances that a precursor reacts at a collision were 4.2 decades off, too high in 8, which misses, and is no better than guessing one value for all (rev-vdW-DF2 was 4.0 decades off, too high in 8, and misses). About half of those references are our estimates from the dose that saturates a face, whereas the calculation is for its best site. The 12 chances that H₂ or CH₄ reacts at a collision with a metal were 1.6 decades off, too high in 12, which passes (rev-vdW-DF2 was 1.0 decades off, too high in 10, and passes). The 43 full layers' densities were 27% off, which misses. On metals the outcome was right for 42 of 43 molecules that react on heating, and 18 of 27 that leave whole, which misses. Another 5 of its slowest cases hadn't ended. No rate was checked for a precursor of Mo, Ru or Hf, on a native oxide, or for any precursor on a layer. These are calculated steps on ideal slabs, and no forecast of whether or where a film grows, even where the methods agree. A rule that we built on such steps called 22 of 50 published cases of selective deposition rightly (44%), where always saying “no selectivity” gets 25."], "members": [{"member": "H₂ [hydrogen]", "note": "C₅H₁₃O₂Si* + H₂ → C₅H₁₄O₂Si + H*. Its saddle is that of one stage of the reaction, and wasn't joined to the reactants and the product, so a higher one may lie on the way. In r²SCAN+rVV10 its products lie 0.55 eV above that top, which can matter more to its rate. Its cell is the wider one.", "r²SCAN+rVV10": 1.68, "rev-vdW-DF2": 1.58, "optB88-vdW": 1.59}, {"member": "H₂O [water]", "note": "C₅H₁₃O₂Si* + H₂O → C₅H₁₄O₃Si + H*. In r²SCAN+rVV10 its products lie 0.45 eV above that top, which can matter more to its rate. Its cell is the wider one. ", "r²SCAN+rVV10": 0.89, "rev-vdW-DF2": 0.96, "optB88-vdW": 0.97}], "agreement": {"margin": 0.03, "all methods": {"on_each_member's_sign": {"agree": 2, "disagree": 0}, "on_each_pair's_order": {"agree": 1, "disagree": 0}}, "rev-vdW-DF2 against r²SCAN+rVV10": {"on_each_member's_sign": {"agree": 2, "disagree": 0}, "on_each_pair's_order": {"agree": 1, "disagree": 0}, "mean_difference": -0.015, "mean_absolute_difference_as_percent_of_the_mean_size": 6.6, "mean_absolute_difference_in_changes_between_members_as_percent_of_their_mean_size": 21.5}, "optB88-vdW against r²SCAN+rVV10": {"on_each_member's_sign": {"agree": 2, "disagree": 0}, "on_each_pair's_order": {"agree": 1, "disagree": 0}, "mean_difference": -0.005, "mean_absolute_difference_as_percent_of_the_mean_size": 6.6, "mean_absolute_difference_in_changes_between_members_as_percent_of_their_mean_size": 21.5}}}, {"quantity": "the fastest reaction's effective free-energy barrier G at 250 °C and 10 Pa, in eV, such that its rate for a site is (kT/h) exp(−G/kT)", "methods_and_checks": ["Each member is the first loss from one small, full layer, of a molecule from its better-held half (or of the nearest pairs, for a disulfide). A molecule's going back as it came is left out of the losses by heat. Which sorts were searched depends on what lies near those molecules, such as a proton of the face's, so a difference between members may be their packings' doing. A lower path, or another reaction altogether, may exist. Plane-wave PAW DFT on slabs in the DFT code. Learned potentials proposed the structures, r²SCAN+rVV10 converged them, and any other method is a single point on those. Energies have no zero-point terms. The fastest of the searched reactions is taken for each member, by transition-state theory at 250 °C and 10 Pa, so its sort can change along the series. No rate can exceed the gas's collisions with a site. A star marks what is bound to the surface, and an amorphous face is one small patch, whose sites may not be typical. A product can fall back until its by-product leaves, or until a further step uses it up, which is assumed to take a second. An H atom that splits off an arriving molecule on a metal is assumed not to return. This method's transition states missed our check against measurements: r²SCAN+rVV10 put 18 of 19, mostly of small molecules on silicon and metals, lower against the gas than experiments do, and was off by 0.38 eV on average (76% of their mean size, or 3.7 decades in a rate at 250 °C), and rev-vdW-DF2 by 0.30 eV (59%). A second check judged r²SCAN+rVV10's mean errors by pass marks that we fixed beforehand. Its measurements are mostly of small molecules, and its desorptions mostly of weakly bound ones, near 200 K. The 55 free-energy barriers to desorption from metals were 22% off, mostly too high, which passes, but is no better than guessing one value for all (rev-vdW-DF2 was 30% off, mostly too low, and misses). Without Au and Ag r²SCAN+rVV10's error is 32%, which would miss. The 31 on bare oxides and graphite were 18% off, which passes (rev-vdW-DF2 was 29% off, and misses). The 20 prefactors of desorption were 1.5 decades off, mostly too high, which only just passes, but is no better than guessing one value for all. The 16 free-energy barriers to a first reaction on metals were 26% off, mostly too low, which misses (rev-vdW-DF2 was 26% off, mostly too low, and misses). The 14 free-energy barriers to a layer's decomposition on metals were 51% off, mostly too high, which misses, and is no better than guessing one value for all (rev-vdW-DF2 was 50% off, and misses). The worst was four times too high, in a perfect layer that left its fragments no free site, and 3 more layers gave no value. The 10 chances that a precursor reacts at a collision were 4.2 decades off, too high in 8, which misses, and is no better than guessing one value for all (rev-vdW-DF2 was 4.0 decades off, too high in 8, and misses). About half of those references are our estimates from the dose that saturates a face, whereas the calculation is for its best site. The 12 chances that H₂ or CH₄ reacts at a collision with a metal were 1.6 decades off, too high in 12, which passes (rev-vdW-DF2 was 1.0 decades off, too high in 10, and passes). The 43 full layers' densities were 27% off, which misses. On metals the outcome was right for 42 of 43 molecules that react on heating, and 18 of 27 that leave whole, which misses. Another 5 of its slowest cases hadn't ended. No rate was checked for a precursor of Mo, Ru or Hf, on a native oxide, or for any precursor on a layer. These are calculated steps on ideal slabs, and no forecast of whether or where a film grows, even where the methods agree. A rule that we built on such steps called 22 of 50 published cases of selective deposition rightly (44%), where always saying “no selectivity” gets 25."], "members": [{"member": "H₂ [hydrogen]", "note": "C₅H₁₃O₂Si* + H₂ → C₅H₁₄O₂Si + H*. Its saddle is that of one stage of the reaction, and wasn't joined to the reactants and the product, so a higher one may lie on the way. In r²SCAN+rVV10 its products lie 0.55 eV above that top, which can matter more to its rate. In r²SCAN+rVV10 that rate is 10^-11.9 s⁻¹. Its cell is the wider one.", "r²SCAN+rVV10": 2.59, "rev-vdW-DF2": 2.48, "optB88-vdW": 2.53}, {"member": "H₂O [water]", "note": "C₅H₁₃O₂Si* + H₂O → C₅H₁₄O₃Si + H*. In r²SCAN+rVV10 its products lie 0.45 eV above that top, which can matter more to its rate. In r²SCAN+rVV10 that rate is 10^-8.4 s⁻¹. Its cell is the wider one. ", "r²SCAN+rVV10": 2.23, "rev-vdW-DF2": 2.3, "optB88-vdW": 2.31}], "agreement": {"margin": 0.05, "all methods": {"on_each_member's_sign": {"agree": 2, "disagree": 0}, "on_each_pair's_order": {"agree": 1, "disagree": 0}}, "rev-vdW-DF2 against r²SCAN+rVV10": {"on_each_member's_sign": {"agree": 2, "disagree": 0}, "on_each_pair's_order": {"agree": 1, "disagree": 0}, "mean_difference": -0.02, "mean_absolute_difference_as_percent_of_the_mean_size": 3.7, "mean_absolute_difference_in_changes_between_members_as_percent_of_their_mean_size": 50.0}, "optB88-vdW against r²SCAN+rVV10": {"on_each_member's_sign": {"agree": 2, "disagree": 0}, "on_each_pair's_order": {"agree": 1, "disagree": 0}, "mean_difference": 0.01, "mean_absolute_difference_as_percent_of_the_mean_size": 2.9, "mean_absolute_difference_in_changes_between_members_as_percent_of_their_mean_size": 38.9}}}]}